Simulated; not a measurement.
{"formula": "MgCrO4", "space_group": "Cmcm", "property": "point defect", "of": {"defect": "interstitial H"}, "method": {"name": "HSE06 supercell at one k-point, with the atoms held where r²SCAN left them after a search in PBEsol, and corrected for its size", "program": "VASP 6.6.1, with our DFT code for the band gap and the permittivities, and pydefect 0.10.1 for the correction", "known_error": "This sort of defect wasn't checked systematically, but donors' levels deeper than 0.1 eV were 0.3 eV from measured ones on average, and anion vacancies' 0.5 eV."}, "notes": ["Charges from +1 to −1 were calculated, in a supercell of 96 atoms whose images lie 11.0 Å apart. There, at one mean-value k-point, away from Γ, VASP relaxed twelve defect structures with PBEsol, and then, with r²SCAN, the best at each charge that the defect held. A relaxation stops, often at its first step in the second functional, once it is predicted to gain under 4 meV more in the first or 8 meV in the second, and that gain is counted. One that runs out of steps may have up to 50 meV left. The size correction (after Kumagai and Oba) uses a static permittivity of 5.9 to 9.6 by axis.", "Only its likeliest places were calculated, so a lower one may have been missed.", "The remaining notes are on the crystal's structure and ground state.", "In a chromate or an alkali metal's vanadate, the gap in r²SCAN can be too wide, as four were by 15 to 23% in our tests."], "caution": "Some of these results are doubtful; see the notes after them.", "structure": {"cell": {"a": 5.485, "b": 8.314, "c": 6.345}, "sites": [["Mg", "4a", 0, 0, 0], ["Cr", "4c", 0, 0.3587, 0.25], ["O", "8f", 0, 0.2467, 0.0438], ["O", "8g", 0.2479, 0.973, 0.25]], "relaxed_in": "r²SCAN", "starting_structure": "a calculated one from the Materials Project"}, "values": {"stable_charges": null, "transition_levels": null}, "ground_state": {"method": "r²SCAN", "program": "our DFT code", "energy_above_hull_meV_per_atom": 0, "magnetic_order": "none"}, "notes_on_the_results": {"notes": ["VASP then ran HSE06 on three of the defect's structures and on the perfect cell, with the atoms held. Those are the states that were stable in r²SCAN or might become so, and the hybrid hasn't tested any other charge. The valence-band top is the perfect cell's highest level, moved by r²SCAN's step from its k-point to the true top, and the gap of 3.8 eV is HSE06's by our DFT code.", "Its levels in HSE06 aren't settled, since not every run finished soundly.", "Counting from the valence-band top, the study from r²SCAN's energies, in the same gap, has (+1/0) at 2.40 eV.", "These further numbers aren't settled. By HSE06's own states, at +1 and 0, (+1/0) lies 1.80 eV below the conduction-band bottom."]}, "run_times": {"this_property": ["Our DFT code, r²SCAN single point (12 atoms, 60 k-points): 5 s on 4 vCPUs (AMD EPYC).", "Our DFT code, HSE06 single point with band energies (12 atoms, 84 k-points, bands at 1 k-point): 33 s on 16 vCPUs (AMD EPYC).", "Our DFT code, r²SCAN single point with band energies (12 atoms, 180 k-points, bands at 4 k-points): 7 s on 4 vCPUs (AMD EPYC).", "Our DFT code, r²SCAN DFPT Γ-point phonons, permittivity and Born charges with their ground state (12 atoms, 128 k-points, further k-points of its own for the field's response): 27 s on 16 vCPUs (AMD EPYC).", "pydefect, finite-size charge corrections, 14 runs: 2 to 3 s each on 4 vCPUs, summing to 30 s.", "Its runs, timed or not, include those on the perfect crystal, and the semilocal search for the defect's structures."]}}